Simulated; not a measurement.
{"formula": "HfTa4Mo5", "space_group": "P4/mmm", "property": "relaxed structure and formation energy", "method": {"name": "r²SCAN", "program": "dft", "known_error": "On alloys and other crystals with few anions or none in our tests, it missed measured formation enthalpies by 0.05 eV per atom and volumes by 1.5% on average. Its competing phases and elements may have used any of our builds. Put on one zero, their energies agreed within 0.13 meV per atom in nine of ten, but about one magnetic run in fifty ended in another state."}, "notes": ["A learned potential took the relaxation's first steps, and DFT finished it. No distortion of lower symmetry was looked for, except any that an order of spins or orbitals brings, so the crystal may be unstable against one.", "The values with spin–orbit coupling rest on a further run, with no atom moved. All the others leave it out.", "The hull is built from a list of measured and predicted phases of these elements, in the same method. Most of those were relaxed by a learned potential and then loosely by DFT, which in a few left the potential's cell as it was.", "In our tests the cohesive energies of 22 transition metals missed by 0.4 eV per atom on average, and a compound carries its elements' errors in proportion.", "The states at the Fermi level are averaged over about 0.1 eV.", "A label such as Ta1 counts that element's sites, in the structure's order.", "The formation energy is relative to hcp Hf, bcc Ta and bcc Mo.", "Our list of phases has no other structure of this formula, so none was compared."], "values": {"formation_energy_eV_per_atom": -0.142, "energy_above_hull_meV_per_atom": 41, "cohesive_energy_eV_per_atom": 6.78, "band_gap_eV": 0.0, "states_at_fermi_level_per_eV_per_atom": 0.88, "unenhanced_sommerfeld_coefficient_mJ_per_K2_per_mol_of_atoms": 2.07, "density_g_per_cm3": 13.56, "volume_Å3_per_atom": 16.92, "magnetic_order": "none", "formation_energy_with_spin_orbit_eV_per_atom": -0.151, "band_gap_with_spin_orbit_eV": 0.0, "states_at_fermi_level_with_spin_orbit_per_eV_per_atom": 0.89, "dimensions_of_bonding": 3, "is_polar": false, "nearest_neighbours_Å": {"Ta–Mo": 2.77, "Hf–Mo": 2.87}, "neighbours": {"Hf": "8 Mo at 2.87 Å, 4 Hf at 3.23 Å and 2 Ta at 3.30 Å", "Ta1": "8 Mo (4 at 2.77 and 4 at 2.80 Å), 5 Ta (1 at 3.22 and 4 at 3.23 Å) and 1 Hf at 3.30 Å", "Ta2": "8 Mo at 2.79 Å and 6 Ta (1 at 3.20, 1 at 3.22 and 4 at 3.23 Å)", "Mo1": "8 Ta at 2.79 Å and 6 Mo (2 at 3.21 and 4 at 3.23 Å)", "Mo2": "4 Ta at 2.77 Å, 4 Hf at 2.87 Å and 5 Mo (1 at 3.18 and 4 at 3.23 Å)", "Mo3": "8 Ta (4 at 2.79 and 4 at 2.80 Å) and 6 Mo (1 at 3.18, 1 at 3.21 and 4 at 3.23 Å)"}, "lowest_mixture_of_other_formulas": [{"formula": "TaMo", "space_group": "Pm-3m", "share_of_atoms": 0.8, "formation_energy_eV_per_atom": -0.199, "structure_is_from": "OQMD"}, {"formula": "HfMo2", "space_group": "Fd-3m", "share_of_atoms": 0.15, "formation_energy_eV_per_atom": -0.166, "structure_is_from": "the Materials Project"}, {"formula": "Hf", "share_of_atoms": 0.05}], "energy_above_that_mixture_meV_per_atom": 41}, "structure": {"cell": {"a": 3.228, "c": 16.241}, "sites": [["Hf", "1a", 0, 0, 0], ["Ta", "2g", 0, 0, 0.2031], ["Ta", "2g", 0, 0, 0.4014], ["Mo", "1d", 0.5, 0.5, 0.5], ["Mo", "2h", 0.5, 0.5, 0.107], ["Mo", "2h", 0.5, 0.5, 0.3026]], "relaxed_in": "r²SCAN", "before_relaxation": {"source": "a calculated one from the Alexandria database", "space_group": "P4/mmm", "cell": {"a": 3.238, "c": 16.33}, "sites": [["Hf", "1a", 0, 0, 0], ["Ta", "2g", 0, 0, 0.203], ["Ta", "2g", 0, 0, 0.4013], ["Mo", "1d", 0.5, 0.5, 0.5], ["Mo", "2h", 0.5, 0.5, 0.1063], ["Mo", "2h", 0.5, 0.5, 0.3024]]}}, "notes_on_the_results": {"notes": ["The relaxed crystal is itself among the listed phases, one from Alexandria.", "No lower state came from starting with parallel or opposed spins."]}, "run_times": {"relaxation_and_ground_state": ["The learned potential PET-MAD, first guess at the structure, which DFT may not use (10 atoms): 10 s on 4 vCPUs (AMD EPYC).", "r²SCAN single point, 16 runs (10 atoms): from 12 s (256 k-points, light settings) to 27 s (256 k-points, spin-polarised, light settings) on 4 vCPUs (AMD EPYC), summing to 5.0 min.", "r²SCAN single point, 4 runs (20 atoms, 128 k-points, spin-polarised, light settings): 12 to 18 s each on 16 vCPUs (AMD EPYC), summing to 60 s.", "r²SCAN relaxation (10 atoms, 256 k-points, 5 steps): 11 s on 16 vCPUs (AMD EPYC).", "r²SCAN single point with band energies (10 atoms, 288 k-points, bands at 145 k-points): 14 s on 16 vCPUs (AMD EPYC).", "r²SCAN single point with density of states (10 atoms, 100 k-points, 800-point k-mesh for the density of states): 18 s on 4 vCPUs (AMD EPYC).", "r²SCAN+SOC single point with density of states (10 atoms, 100 k-points, 800-point k-mesh for the density of states): 19 s on 16 vCPUs (AMD EPYC).", "Together these used 50 vCPU-minutes."]}}